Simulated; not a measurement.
{"formula": "Ac2NTeF", "space_group": "I-4m2", "property": "effective masses", "method": {"name": "r²SCAN+rVV10 without spin–orbit coupling or phonons, as the bare bands' conductivity masses, averaged over each edge's carriers at 300 K", "program": "The DFT code and BoltzTraP2 26.3.1", "known_error": "In our tests against HSE06 with spin–orbit coupling, r²SCAN's mean masses were 8% off for the electrons of 12 semiconductors and 13% off for the holes of nine, which were mostly too light."}, "notes": ["A carrier's mass is the harmonic mean over directions.", "The distance to the next band is the least at one k-point, among the states within 0.1 eV of the edge.", "Spin–orbit coupling on its heavy atoms can change the masses markedly.", "Values are capped at 50 mₑ. A heavier mass is only rough, and the interpolation's noise can make it far too light.", "Coordinates of k are in the reciprocal axes of the conventional cell.", "The remaining notes are on the crystal's structure and ground state.", "The gap in r²SCAN+rVV10 is typically 20 to 30% too narrow, by our tests."], "values": {"electron_mass_mₑ": 0.49, "electron_masses_by_direction_mₑ": {"in the ab plane": 0.35, "along c": 1.9}, "electron_density_of_states_mass_mₑ": 0.63, "effective_density_of_conduction_states_at_300_K_per_cm3": 1.2e+19, "conduction_bottom_at": "zone-boundary point k = (0, 0, 1)", "distance_to_the_next_conduction_band_eV": 0.29, "hole_mass_mₑ": 1.3, "hole_masses_by_direction_mₑ": {"in the ab plane": 0.85, "along c": "over 50"}, "hole_density_of_states_mass_mₑ": 3.0, "effective_density_of_valence_states_at_300_K_per_cm3": 1.3e+20, "valence_top_at": "zone-boundary point k = (0.5, 0.5, 0)", "distance_to_the_next_valence_band_eV": 0.58}, "structure": {"cell": {"a": 4.244, "c": 13.739}, "sites": [["Ac", "4e", 0, 0, 0.3474], ["N", "2c", 0, 0.5, 0.25], ["Te", "2a", 0, 0, 0], ["F", "2d", 0, 0.5, 0.75]], "relaxed_in": "r²SCAN+rVV10", "starting_structure": "a calculated one from the Alexandria database"}, "ground_state": {"method": "r²SCAN+rVV10", "program": "dft", "energy_above_hull_meV_per_atom": 0, "magnetic_order": "none"}, "notes_on_the_results": {"notes": ["Holes, whose edge lies at the zone-boundary point k = (0.5, 0.5, 0): 0.85 mₑ in the ab plane and 220 along c, with a harmonic mean of 1.27. Their density-of-states mass, with all bands and valleys, is 3.01 mₑ. At the edge's own wavevector, the next band lies 0.70 eV lower. Among the states within 0.1 eV of the edge, that vertical distance falls to about 0.58 eV."]}, "run_times": {"this_property": ["r²SCAN+rVV10 single point with band energies, 5 runs (5 atoms, 72 k-points): from 16 s (bands at 1 k-point) to 42 s (bands at 180 k-points) on 4 vCPUs (Intel Xeon), summing to 2.3 min.", "r²SCAN+rVV10 single point with band energies, 2 runs (5 atoms, 72 k-points, bands at 320 k-points): 20 to 24 s each on 16 vCPUs (Intel Xeon).", "BoltzTraP2, band interpolation and Boltzmann transport (5 atoms, 4 bands, 367 irreducible k-points): 14 s on 4 vCPUs (AMD EPYC).", "Together these used 22 vCPU-minutes."]}}